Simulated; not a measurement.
{"formula": "La6RhAu3", "space_group": "P2_1/c", "property": "electric field gradients and quadrupole couplings", "method": {"name": "r²SCAN", "program": "dft", "known_error": "These runs use's own PAW data, which differ from the ground state's."}, "notes": ["The gradients are for atoms at rest. Vzz is the tensor's principal value of largest size. A coupling is the size of eQVzz/h, for the isotope's tabulated quadrupole moment Q (Stone, IAEA, INDC(NDS)-0833, 2021). A site's number counts its element's sites in the structure's order.", "Spin–orbit coupling is left out, which can move the gradients at and beside Au. In our tests it moved some heavy elements' by next to nothing, and Bi's in Bi₂Se₃ by over half.", "At La1, La2, La3 and Rh, a coarser mesh of k-points may change the gradient by up to a quarter, or by 0.04 × 10²¹ V/m² where it is small."], "caution": "Some of these results are doubtful; see the notes after them.", "values": {"sites": {"La1": {"Vzz_1e21_V_per_m2": 11.2, "asymmetry": 0.85, "isotope": "139La", "quadrupole_coupling_size_MHz": 56.0, "highest_NQR_line_MHz": 11.1}, "La2": {"Vzz_1e21_V_per_m2": 5.77, "asymmetry": 0.9, "isotope": "139La", "quadrupole_coupling_size_MHz": 28.8, "highest_NQR_line_MHz": 5.62}, "La3": {"Vzz_1e21_V_per_m2": 3.6, "asymmetry": 0.2, "isotope": "139La", "quadrupole_coupling_size_MHz": 17.9, "highest_NQR_line_MHz": 3.83}, "Rh": {"Vzz_1e21_V_per_m2": 6.76, "asymmetry": 0.37}, "Au1": {"Vzz_1e21_V_per_m2": -25.2, "asymmetry": 0.24, "Vzz_axis": "at 78° to its shortest bond (to La)", "isotope": "197Au", "quadrupole_coupling_size_MHz": 334, "highest_NQR_line_MHz": 168}, "Au2": {"Vzz_1e21_V_per_m2": 15.0, "asymmetry": 0.07, "Vzz_axis": "at 18° to its shortest bond (to La)", "isotope": "197Au", "quadrupole_coupling_size_MHz": 198, "highest_NQR_line_MHz": 99.0}}}, "structure": {"cell": {"a": 7.461, "b": 7.823, "c": 12.598, "beta": 120.85}, "sites": [["La", "4e", 0.0837, 0.055, 0.2467], ["La", "4e", 0.239, 0.6835, 0.0854], ["La", "4e", 0.3681, 0.1746, 0.0667], ["Rh", "2a", 0, 0, 0], ["Au", "2d", 0.5, 0, 0.5], ["Au", "4e", 0.3233, 0.1106, 0.7751]], "relaxed_in": "r²SCAN", "starting_structure": "a calculated one from the Alexandria database"}, "ground_state": {"method": "r²SCAN", "program": "dft", "energy_above_hull_meV_per_atom": 76, "magnetic_order": "none"}, "notes_on_the_results": {"notes": ["By Löwdin's projections in the DFT code, Au1's d orbitals hold 9.54 electrons, and dxy + dx²−y² − (dxz + dyz)/2 − dz² is 0.00, with z along the axis of Vzz; Au2's d orbitals hold 9.56 electrons, and dxy + dx²−y² − (dxz + dyz)/2 − dz² is +0.02, with z along the axis of Vzz. These counts move charge from anions to cations, so they compare only between sites with like neighbours, and to about 0.03 electron. A positive imbalance makes Vzz more positive, but uneven p orbitals, which aren't counted, often outweigh it.", "The gradient at Au1 and Au2 is less sure than the known error says. Those of linear gold(I) were 11 to 38% too small, and those of square-planar gold(III) up to 1.9 mm/s off, most of all where the measured one is near zero.", "Where the asymmetry is near 1, Vzz's sign and axis say little."]}, "run_times": {"this_property": ["r²SCAN single point with electric field gradients (20 atoms, 280 k-points): 56 s on 16 vCPUs (Intel Xeon).", "r²SCAN single point with electric field gradients on a coarser k-mesh as a check (20 atoms, 168 k-points): 33 s on 16 vCPUs (AMD EPYC).", "r²SCAN single point (20 atoms, 168 k-points): 63 s on 16 vCPUs (Intel Xeon).", "Together these used 41 vCPU-minutes."]}}